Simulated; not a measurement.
{"formula": "BaEu6H2Si3B6O26", "space_group": "P6mm", "property": "band gap", "method": {"name": "HSE06, without phonons or spin–orbit coupling", "program": "dft", "known_error": "We have no test on trivalent europium, whose empty 4f level may set the gap, and in our tests on three chalcogenides of divalent europium, whose gaps start from 4f levels, HSE06 was 1 to 1.5 eV narrower than the measured gap."}, "notes": ["The least direct gap is taken within one spin.", "HSE06 with spin–orbit coupling isn't set up here for magnets.", "Spin–orbit coupling, which is left out, splits a partly filled f shell, and may change this gap markedly.", "The remaining notes are on the crystal's structure and ground state.", "r²SCAN puts Eu's filled 4f levels too high, which narrows the gap of a compound of divalent Eu or closes it, and its volume can be 5% too small. It also binds trivalent Eu too weakly, by about 0.6 eV for each Eu atom beyond its usual error, in our test against measurement.", "r²SCAN can choose the wrong magnetic order, or give one to a crystal that really has none."], "caution": "The crystal's structure or ground state is in some doubt; see the notes after the results.", "structure": {"cell": {"a": 10.789, "c": 4.747}, "sites": [["Ba", "1a", 0, 0, 0.0089], ["Eu", "6e", 0.2156, 0.7844, 0.0136], ["H", "2b", "1/3", "2/3", 0.4401], ["Si", "3c", 0.5, 0, 0.5693], ["B", "6d", 0.2501, 0, 0.4991], ["O", "2b", "1/3", "2/3", 0.2354], ["O", "6d", 0.2614, 0, 0.7959], ["O", "6d", 0.3797, 0, 0.3523], ["O", "6e", 0.1262, 0.8738, 0.378], ["O", "6e", 0.4281, 0.5719, 0.7596]], "relaxed_in": "r²SCAN", "starting_structure": "a measured one from the Crystallography Open Database"}, "values": {"band_gap_eV": 3.29, "gap_type": "indirect, but nearly direct", "valence_top_at": "H", "conduction_bottom_at": "K", "least_direct_gap_eV": 3.3, "least_direct_gap_at": "H", "band_gap_with_spin_orbit_eV": null}, "ground_state": {"method": "r²SCAN", "program": "dft", "energy_above_hull_meV_per_atom": 0, "band_gap_eV": 0.54, "magnetic_order": "ferromagnetic", "kind_of_order_is_decided_in_this_method": false}, "notes_on_the_results": {"notes": ["Both edges belong to the majority spin.", "The remaining notes are on the crystal's structure and ground state.", "Its Eu has a moment of about 6 μB, which marks it as trivalent, or nearly so. The real trivalent ion has no moment in its ground state, since its orbital moment, which is left out here, cancels its spin. r²SCAN also puts its one empty majority-spin 4f level at or just above the Fermi level, which closes any real gap or makes it far too narrow.", "The magnetic order is undecided, since the lowest states are too close to rank with confidence.", "The gap depends on the order: in r²SCAN and on the same k-points, another state, with opposed spins and no net moment, has a gap that is 0.07 eV wider."]}, "run_times": {"this_property": ["HSE06 single point with band energies (44 atoms, 20 k-points, bands at 5 k-points, spin-polarised): 2.6 min on 32 vCPUs (AMD EPYC)."]}}